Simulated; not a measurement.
{"film": "amorphous CaMgSi₂O₆", "gas": "H₂O", "bond": "Si–O", "reaction": "Si–O + H₂O → Si–OH + H–O", "method": "Plane-wave PAW DFT in VASP 6.6.1, at Γ, in fixed periodic cells with one molecule and no spin. The learned potential PET-MAD, with D3(BJ), proposed paths from each bond's roomiest sides, chose the bonds that DFT repeats, and chose the optimiser's steps. r²SCAN+rVV10 converged every minimum and saddle on its own forces at 400 eV, and relaxed down both sides of each saddle. Vibrations, and the energies that an outcome or a doubt quotes, are also at those settings. The other energies are single points at those structures, at 600 eV and with harder PAW datasets for most non-metals, in r²SCAN+rVV10, r²SCAN, rev-vdW-DF2 and PBE0-D3(BJ), of which the last three may prefer other structures. The top and the products were also tried as a triplet and with opposed spins, in r²SCAN+rVV10.", "cells": "The film is modelled by 6 periodic cells, with no surface, which were chosen from 8 for a low energy, a wide gap and few dangling bonds. First the learned potential PET-MAD-S 1.6 quenched them from the melt at a median of about 70 K/ps, with springs to keep hot anions from pairing. r²SCAN, in an earlier build of our DFT code, then aged each by keeping whichever of over 100 local disturbances lowered it, and r²SCAN+rVV10 relaxed it to zero stress. This record uses 3 of them, with their atoms relaxed again in VASP.", "atoms_in_a_cell": {"Ca": 11, "Mg": 11, "O": 66, "Si": 22}, "check_against_measurements": "These reactions missed our check against the literature, which is thin, and covers only H₂O and H₂ at Si–O, Ge–O, Si–Si and Si–N. With zero-point energies, r²SCAN+rVV10's lowest energies of reaction were 0.5 to 1.6 eV under four measured enthalpies, in silica, a sodium silicate and amorphous silicon, with one sign right. That mean error of 1.1 eV, or 530% of their size, misses both our first mark of 35% and the looser 0.3 eV that replaced it. Looking afterwards, we found each measured value between our lowest and typical ones, so these quickly made cells' most strained bonds are probably weaker than those that such measurements see. Only two of three measured orders were right, as H₂ came out harder to free from silicon than from its nitride. Two barriers met their mark of 25% on average, which says little: H₂'s release from silicon was 36% too high, and SiO₂'s typical barrier for H₂O matched a value that a model only extrapolates from the growth of cracks.", "known_errors": "In 14 such reactions of small molecules, all four functionals put the top too low against CCSD(T), by 0.16 to 0.23 eV on average (12 to 18%). So their agreement doesn't bound the error, and a rate may be 10³ to 10⁴ times too high at 25 °C, though tunnelling would raise the true one. Their energies of reaction were 0.03 to 0.05 eV off (4 to 8%). At 26 bonds in films, none of them a sulphide or selenide, our second DFT code agreed in r²SCAN+rVV10 to about 0.01 eV (1 to 2%). So did a 2×2×2 mesh, but for In₂O₃ and silicon's Si–Si, where it was 0.05 to 0.08 eV higher (3 to 13%). The search can miss the molecule's lowest pose near a bond, which leaves a barrier too low. The rest is by the learned potential. In a cell twice as wide, tops moved by 0.05 eV on average (3%) and products by 0.08 eV (13%), mostly down. The choice of random bonds leaves a typical value unsure by about 0.2 eV (11% of a top, and 27% of an energy of reaction), and a lowest value depends on these cells' few most strained bonds. The search is less sure in a film with a metal. In three of six such cases, twice the effort found a top or products 0.3 to 0.4 eV lower (about half the lowest values' mean size). It moved medians by up to 0.4 eV (45% of their mean size) for H₂O, and by up to 1.9 eV (160%) for HBr in Al₂O₃, so a large molecule's typical values in a dense film mean little.", "definitions": "The molecule H–Y splits across one of the film's bonds M–X, to give M–Y and X–H. Here M is Si, X is O, and Y is the molecule's O. In a silicate X may have no second Si, so that the reaction there cuts no bridge between two Si. Energies over the free gas include the strain of making room in a cell of fixed volume, which a surface would spare, and which can outweigh the bonds' own energies in a dense film or for a large molecule. The molecule reacts alone, inside the film. A second molecule, a surface, a charge or a radical can lower the barrier greatly. Other reactions, as where H goes to an atom that isn't bonded to M, weren't searched, and may be easier or end lower. These products too may lie lower once they have moved further apart. The top is the path's highest saddle, and the barrier counts from the lowest minimum found before it, which is usually the intact molecule near the bond or bound to M. Its way through the film to that minimum isn't included, and may be the slower step. The potential also proposed other forms of the molecule and of the products near the path's two ends, and the ways between those and the path weren't followed. The energy of reaction is that of the products' lowest form found. Where the film relaxed lower once the gas was taken away, energies count from that. Rates are for one bond, by harmonic transition-state theory, with no tunnelling or back reaction. Only the molecule, M, X and X's own H vibrate, none more softly than 60 cm⁻¹. A prefactor goes with the barrier as given, and so holds the zero-point term. The rate at 1 bar is the rate once there times the chance that a molecule is there, in equilibrium with an ideal gas, and free energies have each gas at 1 bar. The film needn't last at these temperatures.", "search": "The cells have 265 such bonds. The potential searched 24 at random, and 24 more whose tops or products were their cell's lowest in a quicker look at the rest. At the random ones it found a saddle at 22, other bonds reacting too or instead at 1 and no path at 1. Those counts aren't DFT's.", "summary_eV": {"the lowest top over the free gas": {"r²SCAN+rVV10": -0.28, "r²SCAN": -0.02, "rev-vdW-DF2": -0.12, "PBE0-D3(BJ)": -0.13}, "the barrier at the bond with the lowest top": {"r²SCAN+rVV10": 0.39, "r²SCAN": 0.4, "rev-vdW-DF2": 0.31, "PBE0-D3(BJ)": 0.43}, "the lowest energy of reaction": {"r²SCAN+rVV10": -1.07, "r²SCAN": -0.84, "rev-vdW-DF2": -0.82, "PBE0-D3(BJ)": -1.01}, "a typical top over the free gas": {"r²SCAN+rVV10": 1.09, "r²SCAN": 1.34, "rev-vdW-DF2": 1.2, "PBE0-D3(BJ)": 1.22, "note": "It's over 3 bonds. M and X stay bonded at 1 of them. A doubt at one of them: The path's stretches weren't all joined by saddles' own descents, so it may have a further hump. A doubt at one of them: With the gas taken from the path's start, the film relaxes to a form 0.19 eV over its first, so energies over the bare film may be too high by as much, and the barrier off by as much. A doubt at one of them: The path's stretches weren't all joined by saddles' own descents, so it may have a further hump."}, "a typical barrier": {"r²SCAN+rVV10": 1.3, "r²SCAN": 1.32, "rev-vdW-DF2": 1.13, "PBE0-D3(BJ)": 1.37, "note": "It's over 3 bonds. M and X stay bonded at 1 of them. A doubt at one of them: The path's stretches weren't all joined by saddles' own descents, so it may have a further hump. A doubt at one of them: With the gas taken from the path's start, the film relaxes to a form 0.19 eV over its first, so energies over the bare film may be too high by as much, and the barrier off by as much. A doubt at one of them: The path's stretches weren't all joined by saddles' own descents, so it may have a further hump."}, "a typical energy of reaction": {"r²SCAN+rVV10": 0.15, "r²SCAN": 0.39, "rev-vdW-DF2": 0.42, "PBE0-D3(BJ)": 0.2, "note": "It's over 3 bonds. M and X stay bonded at 1 of them. A doubt at one of them: With the gas taken from the path's start, the film relaxes to a form 0.19 eV over its first, so energies over the bare film may be too high by as much, and the barrier off by as much."}}, "methods_agree_on": {"the sign of the lowest energy of reaction": true, "the sign of a typical energy of reaction": true, "the order of the bonds' tops": true, "the order of their energies of reaction": false}, "bonds": [{"cell": 1, "atoms_M_and_X": [90, 80], "chosen_for": "being typical", "outcome": "The path has 2 saddles. The barrier counts from another minimum of the molecule's, which lies 0.52 eV under the path's start. The molecule rests on another atom than M, and the barrier includes its move from there, where it may split more easily. M and X stay bonded in the products.", "over_the_free_gas_and_the_bare_film_eV": {"before the top": {"r²SCAN+rVV10": -0.94, "r²SCAN": -0.73, "rev-vdW-DF2": -0.65, "PBE0-D3(BJ)": -0.91}, "top": {"r²SCAN+rVV10": 0.86, "r²SCAN": 1.1, "rev-vdW-DF2": 1.05, "PBE0-D3(BJ)": 0.96}, "products": {"r²SCAN+rVV10": 0.32, "r²SCAN": 0.56, "rev-vdW-DF2": 0.51, "PBE0-D3(BJ)": 0.35}}, "barrier_eV": {"r²SCAN+rVV10": 1.8, "r²SCAN": 1.83, "rev-vdW-DF2": 1.7, "PBE0-D3(BJ)": 1.88}, "r²SCAN+rVV10": {"zero-point_energies_to_add_eV": {"before the top": 0.12, "top": 0.0, "products": 0.15}, "top's_imaginary_wavenumber_with_the_rest_of_the_film_held_per_cm": 375, "each_step's_start,_saddle_and_end_over_the_path's_start,_at_the_search's_settings,_eV": [[0.0, 1.32, -0.15], [-0.06, 1.05, 0.76]], "bare_film": {"M's_neighbours_Å": "O 1.59, O 1.61, O 1.63, O 1.69", "X's_neighbours_Å": "Si 1.59, Ca 2.25, Ca 2.27", "angles_at_X_from_M_degrees": [129, 130], "distances_Å": {"M–X": 1.59}, "Bader_charges": {"M": 3.23, "X": -1.58}, "gap_at_Γ_eV": {"r²SCAN+rVV10": 4.73, "PBE0-D3(BJ)": 6.69}}, "before the top": {"distances_Å": {"M–X": 1.58, "M–Y": 4.11, "Y–H": 1.0, "X–H": 4.13}, "Bader_charges": {"M": 3.23, "X": -1.58, "Y": -1.38, "H": 0.65}, "Y's_neighbours_Å": "H 1.00, H 1.03, Ca 2.34, Ca 2.38", "other_bonds_changed": {"made": {"Ca–O(Y)": 2, "Ca–O": 1, "Mg–O": 1}, "parted": {"Ca–O": 4, "Mg–O": 2}}, "gap_at_Γ_eV": {"r²SCAN+rVV10": 4.68, "PBE0-D3(BJ)": 6.64}}, "top": {"distances_Å": {"M–X": 1.57, "M–Y": 3.43, "Y–H": 1.35, "X–H": 2.37}, "Bader_charges": {"M": 3.22, "X": -1.57, "Y": -1.32, "H": 0.63}, "other_bonds_changed": {"made": {"Ca–O(Y)": 2, "Ca–O": 2, "Mg–O": 1}, "parted": {"Ca–O": 4, "Ca–O(X)": 1, "Mg–O": 2}}, "gap_at_Γ_eV": {"r²SCAN+rVV10": 4.58, "PBE0-D3(BJ)": 6.49}}, "products": {"distances_Å": {"M–X": 1.71, "M–Y": 1.79, "Y–H": 2.46, "X–H": 0.99}, "Bader_charges": {"M": 3.25, "X": -1.47, "Y": -1.48, "H": 0.63}, "Y's_neighbours_Å": "H 0.99, Si 1.79, Ca 2.24, Ca 2.43", "other_bonds_changed": {"made": {"Ca–O(Y)": 2, "Ca–O": 1}, "parted": {"Ca–O": 2, "Ca–O(X)": 1, "Mg–O": 1}}, "gap_at_Γ_eV": {"r²SCAN+rVV10": 4.69, "PBE0-D3(BJ)": 6.66}}, "atoms_about_M_at_the_top_Å": "Si(M) 0.00 0.00 0.00; O(X) -1.09 0.97 0.57; O -0.11 -1.55 0.40; O 1.53 0.64 0.19; O -0.14 0.03 -1.70; Si -0.26 1.50 -2.34; H(H) -0.08 0.74 2.71; O 0.70 1.56 2.71; Ca -1.69 -1.96 2.09; O(Y) -0.90 -0.14 3.30; Ca -3.21 1.23 0.84; O 2.04 -0.78 2.90; Si 1.86 0.71 3.48; H -0.43 -0.61 4.02; O -3.47 -0.61 2.22; Ca -1.30 1.94 4.20; O 1.32 0.64 5.01; O -3.41 0.52 4.65", "rates": {"25 °C": {"log10_prefactor_per_s": 14.9, "log10_rate_once_there_per_s": -15.6, "log10_rate_at_1_bar_per_s": -15.6, "its_range_over_the_methods": [-16.8, -13.9], "free_energy_of_reaction_eV": 0.93}, "400 °C": {"log10_prefactor_per_s": 14.1, "log10_rate_once_there_per_s": 0.6, "log10_rate_at_1_bar_per_s": -1.5, "its_range_over_the_methods": [-3.4, -1.5], "free_energy_of_reaction_eV": 1.61}, "900 °C": {"log10_prefactor_per_s": 14.0, "log10_rate_once_there_per_s": 6.2, "log10_rate_at_1_bar_per_s": 1.3, "its_range_over_the_methods": [0.3, 1.3], "free_energy_of_reaction_eV": 2.48}}}, "doubts": ["Some of these results are doubtful; see the notes after them."], "notes_on_the_results": {"doubts": ["The path's stretches weren't all joined by saddles' own descents, so it may have a further hump."]}}, {"cell": 1, "atoms_M_and_X": [92, 39], "chosen_for": "a low top", "outcome": "The path has 2 saddles. The barrier counts from another minimum of the molecule's, which lies 0.14 eV under the path's start. That minimum was found close by in another search, which may not be among these runs. The molecule rests on another atom than M, and the barrier includes its move from there, where it may split more easily. M and X stay bonded in the products.", "over_the_free_gas_and_the_bare_film_eV": {"before the top": {"r²SCAN+rVV10": -0.94, "r²SCAN": -0.73, "rev-vdW-DF2": -0.65, "PBE0-D3(BJ)": -0.91}, "top": {"r²SCAN+rVV10": 0.16, "r²SCAN": 0.4, "rev-vdW-DF2": 0.31, "PBE0-D3(BJ)": 0.23}, "products": {"r²SCAN+rVV10": -0.14, "r²SCAN": 0.09, "rev-vdW-DF2": 0.03, "PBE0-D3(BJ)": -0.11}}, "barrier_eV": {"r²SCAN+rVV10": 1.11, "r²SCAN": 1.13, "rev-vdW-DF2": 0.96, "PBE0-D3(BJ)": 1.14}, "r²SCAN+rVV10": {"zero-point_energies_to_add_eV": {"before the top": 0.12, "top": 0.11, "products": 0.14}, "top's_imaginary_wavenumber_with_the_rest_of_the_film_held_per_cm": 118, "each_step's_start,_saddle_and_end_over_the_path's_start,_at_the_search's_settings,_eV": [[0.0, 0.39, 0.08], [0.08, 0.99, 0.65]], "bare_film": {"M's_neighbours_Å": "O 1.61, O 1.63, O 1.66, O 1.68", "X's_neighbours_Å": "Si 1.61, Ca 2.38, Ca 2.45, Ca 2.70", "angles_at_X_from_M_degrees": [94, 105, 136], "distances_Å": {"M–X": 1.61}, "Bader_charges": {"M": 3.2, "X": -1.6}, "gap_at_Γ_eV": {"r²SCAN+rVV10": 4.73, "PBE0-D3(BJ)": 6.69}}, "before the top": {"distances_Å": {"M–X": 1.61, "M–Y": 3.45, "Y–H": 1.0, "X–H": 3.55}, "Bader_charges": {"M": 3.21, "X": -1.58, "Y": -1.38, "H": 0.65}, "Y's_neighbours_Å": "H 1.00, H 1.03, Ca 2.34, Ca 2.38", "other_bonds_changed": {"made": {"Ca–O(Y)": 2, "Ca–O": 1, "Mg–O": 1}, "parted": {"Ca–O": 4, "Mg–O": 2}}, "gap_at_Γ_eV": {"r²SCAN+rVV10": 4.68, "PBE0-D3(BJ)": 6.64}}, "top": {"distances_Å": {"M–X": 1.68, "M–Y": 2.35, "Y–H": 2.46, "X–H": 0.99}, "Bader_charges": {"M": 3.19, "X": -1.5, "Y": -1.39, "H": 0.67}, "other_bonds_changed": {"made": {"Ca–O(Y)": 2}, "parted": {"Ca–O": 2, "Ca–O(X)": 2}}, "gap_at_Γ_eV": {"r²SCAN+rVV10": 4.75, "PBE0-D3(BJ)": 6.71}}, "products": {"distances_Å": {"M–X": 1.74, "M–Y": 1.77, "Y–H": 2.47, "X–H": 0.99}, "Bader_charges": {"M": 3.22, "X": -1.49, "Y": -1.49, "H": 0.65}, "Y's_neighbours_Å": "H 1.00, Si 1.77, Ca 2.34, Ca 2.89", "other_bonds_changed": {"made": {"Ca–O(Y)": 1}, "parted": {"Ca–O(X)": 2, "Ca–O": 1, "Mg–O": 1}}, "gap_at_Γ_eV": {"r²SCAN+rVV10": 4.71, "PBE0-D3(BJ)": 6.67}}, "atoms_about_M_at_the_top_Å": "Si(M) 0.00 0.00 0.00; O -1.21 -1.04 0.29; O -0.85 1.38 -0.35; O(X) 0.50 -0.21 -1.59; O 0.78 0.52 1.44; H(H) 0.72 -1.12 -1.90; O(Y) 2.07 -1.10 0.15; Mg -2.42 0.36 -0.87; H 2.03 -1.43 1.07; Si -0.02 0.96 2.78; Ca 3.07 1.04 -0.17; Ca 1.13 1.55 -2.98; O 1.07 -2.70 -2.68; O 3.12 0.60 -2.40; Ca 2.93 -2.64 -1.25; Si 0.72 -2.86 -4.23", "rates": {"25 °C": {"log10_prefactor_per_s": 13.0, "log10_rate_once_there_per_s": -5.7, "log10_rate_at_1_bar_per_s": -5.7, "its_range_over_the_methods": [-6.3, -3.3], "free_energy_of_reaction_eV": 0.45}, "400 °C": {"log10_prefactor_per_s": 13.1, "log10_rate_once_there_per_s": 4.8, "log10_rate_at_1_bar_per_s": 2.5, "its_range_over_the_methods": [0.8, 2.5], "free_energy_of_reaction_eV": 1.11}, "900 °C": {"log10_prefactor_per_s": 13.2, "log10_rate_once_there_per_s": 8.5, "log10_rate_at_1_bar_per_s": 3.4, "its_range_over_the_methods": [2.4, 3.4], "free_energy_of_reaction_eV": 1.96}}}}, {"cell": 2, "atoms_M_and_X": [102, 84], "chosen_for": "being typical", "outcome": "The path has one saddle. The barrier counts from another minimum of the molecule's, which lies 0.18 eV under the path's start. The molecule rests on another atom than M, and the barrier includes its move from there, where it may split more easily. The products' lowest form is 0.34 eV under the path's own end.", "over_the_free_gas_and_the_bare_film_eV": {"before the top": {"r²SCAN+rVV10": 0.39, "r²SCAN": 0.65, "rev-vdW-DF2": 0.56, "PBE0-D3(BJ)": 0.54}, "top": {"r²SCAN+rVV10": 1.37, "r²SCAN": 1.66, "rev-vdW-DF2": 1.31, "PBE0-D3(BJ)": 1.61}, "products": {"r²SCAN+rVV10": 0.34, "r²SCAN": 0.59, "rev-vdW-DF2": 0.49, "PBE0-D3(BJ)": 0.5}}, "barrier_eV": {"r²SCAN+rVV10": 0.98, "r²SCAN": 1.01, "rev-vdW-DF2": 0.75, "PBE0-D3(BJ)": 1.07}, "r²SCAN+rVV10": {"zero-point_energies_to_add_eV": {"before the top": 0.15, "top": 0.02, "products": 0.13}, "top's_imaginary_wavenumber_with_the_rest_of_the_film_held_per_cm": 525, "bare_film": {"M's_neighbours_Å": "O 1.60, O 1.61, O 1.64, O 1.68", "X's_neighbours_Å": "Si 1.67, Si 1.68, Ca 2.54", "angles_at_X_from_M_degrees": [89, 124], "distances_Å": {"M–X": 1.68}, "Bader_charges": {"M": 3.21, "X": -1.66}, "gap_at_Γ_eV": {"r²SCAN+rVV10": 4.63, "PBE0-D3(BJ)": 6.59}}, "before the top": {"distances_Å": {"M–X": 1.66, "M–Y": 3.64, "Y–H": 1.0, "X–H": 3.42}, "Bader_charges": {"M": 3.22, "X": -1.66, "Y": -1.38, "H": 0.66}, "Y's_neighbours_Å": "H 1.00, H 1.00, Mg 2.13, Ca 2.25", "other_bonds_changed": {"made": {"Ca–O(Y)": 1, "Ca–O": 2, "Mg–O(Y)": 1}, "parted": {"Ca–O": 1, "Ca–O(X)": 1}}, "gap_at_Γ_eV": {"r²SCAN+rVV10": 4.66, "PBE0-D3(BJ)": 6.61}}, "top": {"distances_Å": {"M–X": 1.9, "M–Y": 1.94, "Y–H": 1.32, "X–H": 1.13}, "Bader_charges": {"M": 3.2, "X": -1.56, "Y": -1.39, "H": 0.63}, "other_bonds_changed": {"made": {"Ca–O": 2, "Ca–O(Y)": 1}, "parted": {"Ca–O": 2, "Ca–O(X)": 1}}, "gap_at_Γ_eV": {"r²SCAN+rVV10": 4.53, "PBE0-D3(BJ)": 6.48}}, "products": {"distances_Å": {"M–X": 3.22, "M–Y": 1.68, "Y–H": 2.65, "X–H": 0.98}, "Bader_charges": {"M": 3.2, "X": -1.49, "Y": -1.46, "H": 0.64}, "Y's_neighbours_Å": "H 0.98, Si 1.68, Ca 2.40", "other_bonds_changed": {"made": {"Ca–O": 3, "Ca–O(Y)": 1, "Mg–O(X)": 2}, "parted": {"Ca–O": 2, "Ca–O(X)": 1}}, "gap_at_Γ_eV": {"r²SCAN+rVV10": 4.58, "PBE0-D3(BJ)": 6.53}}, "atoms_about_M_at_the_top_Å": "Si(M) 0.00 0.00 0.00; O 0.45 -1.19 0.97; O -1.13 -0.29 -1.11; O -0.98 0.78 1.20; O(X) 1.00 1.60 -0.21; O(Y) 1.63 -0.42 -0.98; H(H) 1.74 0.83 -0.57; H 2.11 -1.08 -0.44; Si -0.35 0.55 2.71; Si 0.64 2.53 -1.63; O -0.94 2.77 -1.36; O 1.39 1.77 -2.81; O 0.63 -1.23 -3.48; Mg 2.48 2.14 1.89; Ca 2.91 -0.11 -2.85; O 4.05 1.25 1.02; O 4.37 -0.53 -1.06; O 1.34 4.02 -1.61; O 2.66 -2.66 -2.64; Si 4.63 0.99 -0.47; O 4.05 1.89 -1.71", "rates": {"25 °C": {"log10_prefactor_per_s": 14.9, "log10_rate_once_there_per_s": -1.6, "log10_rate_at_1_bar_per_s": -18.6, "its_range_over_the_methods": [-23.4, -17.6], "free_energy_of_reaction_eV": 0.92}, "400 °C": {"log10_prefactor_per_s": 14.1, "log10_rate_once_there_per_s": 6.7, "log10_rate_at_1_bar_per_s": -5.8, "its_range_over_the_methods": [-7.9, -5.3], "free_energy_of_reaction_eV": 1.55}, "900 °C": {"log10_prefactor_per_s": 13.8, "log10_rate_once_there_per_s": 9.6, "log10_rate_at_1_bar_per_s": -1.3, "its_range_over_the_methods": [-2.5, -1.0], "free_energy_of_reaction_eV": 2.36}}}, "doubts": ["Some of these results are doubtful; see the notes after them."], "notes_on_the_results": {"doubts": ["With the gas taken from the path's start, the film relaxes to a form 0.19 eV over its first, so energies over the bare film may be too high by as much, and the barrier off by as much."]}}, {"cell": 2, "atoms_M_and_X": [106, 79], "chosen_for": "a low top", "outcome": "The path has one saddle. The molecule rests on another atom than M, and the barrier includes its move from there, where it may split more easily. The products' lowest form is 0.23 eV under the path's own end.", "over_the_free_gas_and_the_bare_film_eV": {"before the top": {"r²SCAN+rVV10": -0.67, "r²SCAN": -0.42, "rev-vdW-DF2": -0.44, "PBE0-D3(BJ)": -0.56}, "top": {"r²SCAN+rVV10": -0.28, "r²SCAN": -0.02, "rev-vdW-DF2": -0.12, "PBE0-D3(BJ)": -0.13}, "products": {"r²SCAN+rVV10": -0.89, "r²SCAN": -0.65, "rev-vdW-DF2": -0.69, "PBE0-D3(BJ)": -0.77}}, "barrier_eV": {"r²SCAN+rVV10": 0.39, "r²SCAN": 0.4, "rev-vdW-DF2": 0.31, "PBE0-D3(BJ)": 0.43}, "r²SCAN+rVV10": {"zero-point_energies_to_add_eV": {"before the top": 0.13, "top": 0.04, "products": 0.13}, "top's_imaginary_wavenumber_with_the_rest_of_the_film_held_per_cm": 162, "bare_film": {"M's_neighbours_Å": "O 1.59, O 1.70, O 1.72, O 1.79, O 1.91", "X's_neighbours_Å": "Si 1.64, Si 1.70", "angles_at_X_from_M_degrees": [126], "distances_Å": {"M–X": 1.7}, "Bader_charges": {"M": 3.25, "X": -1.63}, "gap_at_Γ_eV": {"r²SCAN+rVV10": 4.63, "PBE0-D3(BJ)": 6.59}}, "before the top": {"distances_Å": {"M–X": 1.74, "M–Y": 3.13, "Y–H": 1.03, "X–H": 1.39}, "Bader_charges": {"M": 3.25, "X": -1.6, "Y": -1.4, "H": 0.67}, "Y's_neighbours_Å": "H 0.98, H 1.03, Mg 1.99, Mg 2.22", "other_bonds_changed": {"made": {"Mg–O(Y)": 2}}, "gap_at_Γ_eV": {"r²SCAN+rVV10": 4.7, "PBE0-D3(BJ)": 6.66}}, "top": {"distances_Å": {"M–X": 1.95, "M–Y": 2.2, "Y–H": 1.23, "X–H": 1.14}, "Bader_charges": {"M": 3.24, "X": -1.55, "Y": -1.38, "H": 0.64}, "other_bonds_changed": {"made": {"Mg–O(Y)": 1}}, "gap_at_Γ_eV": {"r²SCAN+rVV10": 4.59, "PBE0-D3(BJ)": 6.58}}, "products": {"distances_Å": {"M–X": 2.73, "M–Y": 1.74, "Y–H": 3.0, "X–H": 0.98}, "Bader_charges": {"M": 3.24, "X": -1.51, "Y": -1.47, "H": 0.67}, "Y's_neighbours_Å": "H 0.97, Si 1.74, Mg 2.04", "other_bonds_changed": {"made": {"Mg–O": 1, "Mg–O(Y)": 1, "Mg–O(X)": 1}}, "gap_at_Γ_eV": {"r²SCAN+rVV10": 4.73, "PBE0-D3(BJ)": 6.72}}, "atoms_about_M_at_the_top_Å": "Si(M) 0.00 0.00 0.00; O 1.29 0.93 -0.16; O 0.10 -0.35 1.70; O -1.35 1.08 0.26; O -0.31 0.08 -1.80; O(X) 0.83 -1.74 -0.28; H(H) -0.27 -2.05 -0.29; O(Y) -1.43 -1.66 -0.17; H -1.81 -1.78 -1.06; Mg 1.34 1.22 -2.17; Si -2.91 0.86 -0.18; Si 1.77 -2.66 0.71; O -2.92 0.23 -1.71; O 3.09 -1.77 0.92; O -2.27 -1.40 2.63; O -3.72 -0.15 0.72; Mg -3.14 -2.08 0.76; O 0.93 -3.13 2.04; O -0.45 -4.28 -1.48; O 2.12 -4.05 -0.01; O -3.65 -2.50 -1.28; Mg -0.94 -4.80 0.39", "rates": {"25 °C": {"log10_prefactor_per_s": 14.1, "log10_rate_once_there_per_s": 7.6, "log10_rate_at_1_bar_per_s": 7.6, "its_range_over_the_methods": [4.6, 7.6], "free_energy_of_reaction_eV": -0.31}, "400 °C": {"log10_prefactor_per_s": 13.5, "log10_rate_once_there_per_s": 10.6, "log10_rate_at_1_bar_per_s": 6.2, "its_range_over_the_methods": [4.3, 6.2], "free_energy_of_reaction_eV": 0.33}, "900 °C": {"log10_prefactor_per_s": 13.4, "log10_rate_once_there_per_s": 11.7, "log10_rate_at_1_bar_per_s": 5.5, "its_range_over_the_methods": [4.4, 5.5], "free_energy_of_reaction_eV": 1.14}}}}, {"cell": 2, "atoms_M_and_X": [106, 88], "chosen_for": "low products", "outcome": "The path has 2 saddles. The molecule rests on another atom than M, and the barrier includes its move from there, where it may split more easily.", "over_the_free_gas_and_the_bare_film_eV": {"before the top": {"r²SCAN+rVV10": -0.67, "r²SCAN": -0.44, "rev-vdW-DF2": -0.44, "PBE0-D3(BJ)": -0.6}, "top": {"r²SCAN+rVV10": 0.33, "r²SCAN": 0.57, "rev-vdW-DF2": 0.51, "PBE0-D3(BJ)": 0.44}, "products": {"r²SCAN+rVV10": -1.07, "r²SCAN": -0.84, "rev-vdW-DF2": -0.82, "PBE0-D3(BJ)": -1.01}}, "barrier_eV": {"r²SCAN+rVV10": 1.0, "r²SCAN": 1.01, "rev-vdW-DF2": 0.95, "PBE0-D3(BJ)": 1.04}, "r²SCAN+rVV10": {"zero-point_energies_to_add_eV": {"before the top": 0.13, "top": 0.04, "products": 0.09}, "top's_imaginary_wavenumber_with_the_rest_of_the_film_held_per_cm": 314, "each_step's_start,_saddle_and_end_over_the_path's_start,_at_the_search's_settings,_eV": [[0.0, 0.61, 0.57], [0.57, 1.01, -0.41]], "bare_film": {"M's_neighbours_Å": "O 1.59, O 1.70, O 1.72, O 1.79, O 1.91", "X's_neighbours_Å": "Si 1.61, Si 1.91, Mg 2.02", "angles_at_X_from_M_degrees": [93, 138], "distances_Å": {"M–X": 1.91}, "Bader_charges": {"M": 3.25, "X": -1.64}, "gap_at_Γ_eV": {"r²SCAN+rVV10": 4.63, "PBE0-D3(BJ)": 6.59}}, "before the top": {"distances_Å": {"M–X": 1.88, "M–Y": 3.12, "Y–H": 1.03, "X–H": 2.69}, "Bader_charges": {"M": 3.25, "X": -1.64, "Y": -1.41, "H": 0.67}, "Y's_neighbours_Å": "H 0.98, H 1.03, Mg 1.99, Mg 2.22", "other_bonds_changed": {"made": {"Mg–O(Y)": 2}}, "gap_at_Γ_eV": {"r²SCAN+rVV10": 4.7, "PBE0-D3(BJ)": 6.66}}, "top": {"distances_Å": {"M–X": 2.48, "M–Y": 2.14, "Y–H": 1.14, "X–H": 1.31}, "Bader_charges": {"M": 3.23, "X": -1.55, "Y": -1.37, "H": 0.63}, "other_bonds_changed": {"made": {"Ca–O": 1, "Mg–O(Y)": 1}}, "gap_at_Γ_eV": {"r²SCAN+rVV10": 4.57, "PBE0-D3(BJ)": 6.57}}, "products": {"distances_Å": {"M–X": 2.99, "M–Y": 1.77, "Y–H": 3.66, "X–H": 1.11}, "Bader_charges": {"M": 3.25, "X": -1.55, "Y": -1.46, "H": 0.66}, "Y's_neighbours_Å": "H 0.97, Si 1.77, Mg 2.03", "other_bonds_changed": {"made": {"Ca–O": 1, "Mg–O(Y)": 1}, "parted": {"Ca–O": 1}}, "gap_at_Γ_eV": {"r²SCAN+rVV10": 4.25, "PBE0-D3(BJ)": 6.25}}, "atoms_about_M_at_the_top_Å": "Si(M) 0.00 0.00 0.00; O 1.10 1.04 -0.48; O 0.07 -0.14 1.65; O 0.77 -1.49 -0.37; O -1.43 1.06 -0.01; O(Y) -1.49 -1.33 -0.78; H(H) -1.15 -0.71 -1.67; O(X) -0.56 0.21 -2.41; H -0.98 -2.14 -0.98; Mg 1.14 1.29 -2.46; Si -2.97 0.97 -0.54; Mg -3.20 -1.94 0.27; O -3.08 0.44 -2.12; Si -1.85 0.74 -3.21; O -3.84 -0.05 0.31; O 0.96 -0.71 -4.45; O -1.97 2.25 -3.67; O -3.81 -2.38 -1.65; O -2.00 -0.30 -4.44", "rates": {"25 °C": {"log10_prefactor_per_s": 14.2, "log10_rate_once_there_per_s": -2.7, "log10_rate_at_1_bar_per_s": -2.7, "its_range_over_the_methods": [-5.4, -2.7], "free_energy_of_reaction_eV": -0.52}, "400 °C": {"log10_prefactor_per_s": 13.6, "log10_rate_once_there_per_s": 6.1, "log10_rate_at_1_bar_per_s": 1.8, "its_range_over_the_methods": [-0.1, 1.8], "free_energy_of_reaction_eV": 0.15}, "900 °C": {"log10_prefactor_per_s": 13.4, "log10_rate_once_there_per_s": 9.1, "log10_rate_at_1_bar_per_s": 3.0, "its_range_over_the_methods": [1.9, 3.0], "free_energy_of_reaction_eV": 1.01}}}}, {"cell": 3, "atoms_M_and_X": [90, 65], "chosen_for": "being typical", "outcome": "The path has 2 saddles. The barrier counts from another minimum of the molecule's, which lies 0.08 eV under the path's start. The molecule rests on another atom than M, and the barrier includes its move from there, where it may split more easily.", "over_the_free_gas_and_the_bare_film_eV": {"before the top": {"r²SCAN+rVV10": -0.08, "r²SCAN": 0.14, "rev-vdW-DF2": 0.3, "PBE0-D3(BJ)": -0.08}, "top": {"r²SCAN+rVV10": 1.04, "r²SCAN": 1.27, "rev-vdW-DF2": 1.24, "PBE0-D3(BJ)": 1.08}, "products": {"r²SCAN+rVV10": -0.19, "r²SCAN": 0.01, "rev-vdW-DF2": 0.27, "PBE0-D3(BJ)": -0.24}}, "barrier_eV": {"r²SCAN+rVV10": 1.11, "r²SCAN": 1.13, "rev-vdW-DF2": 0.94, "PBE0-D3(BJ)": 1.16}, "r²SCAN+rVV10": {"zero-point_energies_to_add_eV": {"before the top": 0.14, "top": 0.01, "products": 0.1}, "top's_imaginary_wavenumber_with_the_rest_of_the_film_held_per_cm": 767, "each_step's_start,_saddle_and_end_over_the_path's_start,_at_the_search's_settings,_eV": [[0.0, 1.0, 0.12], [-0.05, 0.05, -0.23]], "bare_film": {"M's_neighbours_Å": "O 1.62, O 1.62, O 1.67, O 1.67", "X's_neighbours_Å": "Si 1.62, Ca 2.19, Ca 2.31", "angles_at_X_from_M_degrees": [94, 108], "distances_Å": {"M–X": 1.62}, "Bader_charges": {"M": 3.2, "X": -1.56}, "gap_at_Γ_eV": {"r²SCAN+rVV10": 4.42, "PBE0-D3(BJ)": 6.39}}, "before the top": {"distances_Å": {"M–X": 1.61, "M–Y": 3.3, "Y–H": 0.97, "X–H": 3.7}, "Bader_charges": {"M": 3.2, "X": -1.55, "Y": -1.3, "H": 0.64}, "Y's_neighbours_Å": "H 0.97, H 0.98, Ca 2.28", "other_bonds_changed": {"made": {"Ca–O": 1, "Ca–O(Y)": 1, "Mg–O": 2}, "parted": {"Ca–O": 1, "Mg–O": 1}}, "gap_at_Γ_eV": {"r²SCAN+rVV10": 4.33, "PBE0-D3(BJ)": 6.31}}, "top": {"distances_Å": {"M–X": 1.7, "M–Y": 2.24, "Y–H": 1.37, "X–H": 1.12}, "Bader_charges": {"M": 3.2, "X": -1.52, "Y": -1.32, "H": 0.64}, "other_bonds_changed": {"made": {"Ca–O(Y)": 1, "Mg–O": 1}, "parted": {"Mg–O": 1}}, "gap_at_Γ_eV": {"r²SCAN+rVV10": 4.24, "PBE0-D3(BJ)": 6.23}}, "products": {"distances_Å": {"M–X": 3.22, "M–Y": 1.64, "Y–H": 2.69, "X–H": 0.97}, "Bader_charges": {"M": 3.21, "X": -1.39, "Y": -1.55, "H": 0.62}, "Y's_neighbours_Å": "H 1.00, Si 1.64, Mg 2.04, Ca 2.78", "other_bonds_changed": {"made": {"Ca–O": 4, "Ca–O(Y)": 1, "Mg–O": 2, "Mg–O(Y)": 1}, "parted": {"Ca–O": 3, "Mg–O": 1}}, "gap_at_Γ_eV": {"r²SCAN+rVV10": 4.45, "PBE0-D3(BJ)": 6.45}}, "atoms_about_M_at_the_top_Å": "Si(M) 0.00 0.00 0.00; O 0.85 0.06 -1.38; O -0.46 -1.33 0.90; O -1.49 0.63 -0.46; O(X) 0.38 0.95 1.36; H(H) 1.35 0.38 1.37; O(Y) 1.97 -0.71 0.81; H 1.74 -1.58 1.15; Ca -0.92 2.66 0.61; Si -1.17 -2.64 0.28; Ca -0.14 -0.44 3.39; O 1.12 3.34 -0.15; O 3.08 1.55 0.95; Ca 4.19 -0.48 0.40; O 2.08 -0.82 3.72; O 3.41 -2.49 2.09; Si 3.52 -1.36 3.29", "rates": {"25 °C": {"log10_prefactor_per_s": 14.8, "log10_rate_once_there_per_s": -4.0, "log10_rate_at_1_bar_per_s": -12.6, "its_range_over_the_methods": [-16.5, -12.6], "free_energy_of_reaction_eV": 0.35}, "400 °C": {"log10_prefactor_per_s": 13.8, "log10_rate_once_there_per_s": 5.5, "log10_rate_at_1_bar_per_s": -3.0, "its_range_over_the_methods": [-4.7, -3.0], "free_energy_of_reaction_eV": 0.98}, "900 °C": {"log10_prefactor_per_s": 13.5, "log10_rate_once_there_per_s": 8.7, "log10_rate_at_1_bar_per_s": 0.5, "its_range_over_the_methods": [-0.5, 0.5], "free_energy_of_reaction_eV": 1.77}}}, "doubts": ["Some of these results are doubtful; see the notes after them."], "notes_on_the_results": {"doubts": ["The path's stretches weren't all joined by saddles' own descents, so it may have a further hump."]}}], "run_times": ["r²SCAN+rVV10 relaxation of the film alone, in VASP, 3 runs (110 atoms): 243 to 399 s each on 16 vCPUs (Intel Xeon).", "a search for the reaction's paths with the learned potential PET-MAD and D3(BJ), 3 runs (113 atoms): 7,451 to 11,269 s each on 8 vCPUs (AMD EPYC).", "r²SCAN+rVV10 search for the saddle and its two sides, in VASP, with the learned potential PET-MAD choosing the steps, 6 runs (113 atoms): 1,547 to 4,716 s each on 16 vCPUs (AMD EPYC).", "r²SCAN+rVV10 relaxation of the products, in VASP, with the learned potential PET-MAD choosing the steps, 6 runs (113 atoms): 256 to 461 s each on 16 vCPUs (AMD EPYC, Intel Xeon).", "single points in r²SCAN+rVV10, then rev-vdW-DF2, then r²SCAN, then PBE0-D3(BJ), in VASP, 21 runs (3 to 113 atoms): 158 to 2,440 s each on 16 vCPUs (AMD EPYC, Intel Xeon).", "r²SCAN+rVV10 vibrations of the reacting atoms, by finite differences, in VASP, 24 runs (110 to 113 atoms): 560 to 2,430 s each on 16 vCPUs (AMD EPYC, Intel Xeon).", "r²SCAN+rVV10 single points with no spin, opposed spins and as a triplet, in VASP, 12 runs (113 atoms): 613 to 1,711 s each on 16 vCPUs (AMD EPYC, Intel Xeon).", "r²SCAN+rVV10 relaxation of the film once the gas is taken out, in VASP, with the learned potential PET-MAD choosing the steps, 6 runs (110 atoms): 366 to 873 s each on 16 vCPUs (AMD EPYC, Intel Xeon).", "r²SCAN+rVV10 relaxation and vibrations of the free gas, in VASP (3 atoms): 507 s on 16 vCPUs (Intel Xeon)."]}